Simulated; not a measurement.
{"formula": "Zn2CoTa2O8", "space_group": "C2/c", "property": "band gap and magnetic moments under pressure", "method": {"name": "r²SCAN+U (U = 2.3 eV on Co), from cells of slightly less and more volume with the shape and atoms relaxed, at 0 K", "program": "dft", "known_error": "In our tests of r²SCAN on nine mostly stiff crystals without moments, the gap's dE/d ln V was on average 1.0 eV from the measured one and its dE/dP 7 meV per GPa, though a soft crystal's error per GPa can be many times that, and those tests say nothing of a magnet's slopes."}, "notes": ["The slopes leave out spin–orbit coupling, which can change them.", "The remaining notes are on the crystal's structure and ground state.", "In our tests on oxides, the gap in r²SCAN with a U missed measured ones by 0.5 eV on average, and was about as often too wide as too narrow.", "r²SCAN+U can choose the wrong magnetic order, or give one to a crystal that really has none."], "caution": "The crystal's structure or ground state is in some doubt; see the notes after the results.", "values": {"gap_slope_with_pressure_meV_per_GPa": -18.3, "gap_slope_with_log_volume_eV": 2.75, "least_direct_gap_slope_with_log_volume_eV": 2.4, "log_moment_slope_with_log_volume": -0.02, "hydrostatic_bulk_modulus_GPa": 150}, "structure": {"cell": {"a": 19.023, "b": 5.884, "c": 5.216, "beta": 90.1}, "sites": [["Zn", "8f", 0.2197, 0.1536, 0.2643], ["Co", "4e", 0, 0.1431, 0.25], ["Ta", "8f", 0.1145, 0.3401, 0.7622], ["O", "8f", 0.0583, 0.1244, 0.9111], ["O", "8f", 0.0691, 0.3862, 0.4259], ["O", "8f", 0.1793, 0.398, 0.0611], ["O", "8f", 0.1929, 0.1459, 0.6339]], "relaxed_in": "r²SCAN+U (U = 2.3 eV on Co)", "starting_structure": "a calculated one from the Materials Project"}, "ground_state": {"method": "r²SCAN+U", "program": "dft", "energy_above_hull_meV_per_atom": 12, "band_gap_eV": 3.34, "band_gap_with_spin_orbit_eV": 3.32, "magnetic_order": "ferromagnetic", "kind_of_order_is_decided_in_this_method": false}, "notes_on_the_results": {"notes": ["With 2% less and more volume (steps of 0.02 in ln V), and the shape and atoms relaxed, in the same magnetic order, the pressure changes by +3.18 and −2.83 GPa, which is a bulk modulus of 150 GPa. Each 1% of volume changes a by 0.50%, b by 0.17% and c by 0.33%, and the angles too.", "The r²SCAN+U gap changes by −56 meV when squeezed and by +54 meV when stretched, so dE/d ln V is 2.75 eV and dE/dP is −18.3 meV per GPa.", "The least direct gap changes by −52 meV when squeezed and by +45 meV when stretched, so its dE/d ln V is 2.40 eV and its dE/dP is −16.0 meV per GPa.", "The integral of the spin density's size, which is 0.23 μB per atom, changes by +0.03% when squeezed and by −0.03% when stretched, so d ln m/d ln V is −0.02. The net moment doesn't change.", "The remaining notes are on the crystal's structure and ground state.", "The magnetic order is undecided, since the lowest states are too close to rank with confidence.", "The gap depends on the order: in r²SCAN+U and on the same k-points, another state, with opposed spins and no net moment, has a gap that is 0.10 eV wider."]}, "run_times": {"this_property": ["r²SCAN+U relaxation in a fixed cell, 7 runs (26 atoms, 128 k-points, spin-polarised): from 34 s (2 steps) to 3.6 min (6 steps) on 16 vCPUs, summing to 13 min.", "r²SCAN+U single point with band energies, 3 runs (26 atoms, 128 k-points, spin-polarised): from 24 s (bands at 35 k-points) to 40 s (bands at 62 k-points) on 16 vCPUs, summing to 96 s.", "Together these used 3.8 vCPU-hours."]}}